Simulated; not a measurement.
{"what": "Modifying a surface, as before an etch: added HBr, on bare MgO(100)", "coverage": "12 HBr molecules in the cell, which is 8.5 per nm², or 3/4 for each (1×1) cell of the unreconstructed face", "series": "The coverage changes, through 1, 4, 8, 12 and 16 in the cell.", "method": "Plane-wave PAW DFT in our DFT code, with a smooth cutoff centred on 570 eV, a Γ-centred 2×2 mesh, a dipole correction, and Gaussian smearing of 0.02 eV, extrapolated to zero. Slabs and gases were relaxed in r²SCAN+rVV10. RPBE, rev-vdW-DF2 and HSE06 are single points on the r²SCAN+rVV10 structures and lattice, and of those only rev-vdW-DF2 has dispersion. The cell keeps the untreated lattice, so a modified layer can be strained. Energies have no zero-point, thermal or spin–orbit terms, and none is a barrier. Each slab's energy had a search for lower electronic states, spin-polarised ones included (a lighter one in HSE06). Each gas is the lowest of a few shapes, in each functional's own lowest spin, which needn't be the measured ground state.", "starting_surface": "Mg₄₈O₄₈, over 140.8 Å². The slab was cut from the bulk crystal, with 3 planes, of which the lowest is held. Its back is bare and relaxed.", "search": "Basin hopping with short anneals, on the learned potentials PET-MAD-XS and PET-MAD-S (1.6), which have no spin, tried 24,193 structures, with the added atoms on the surface, in its bonds and beneath it. From the lowest, 200 more were tried on another learned potential. The lowest structures at a lower coverage (repeated at other sites), at a neighbouring coverage (after a further search) and with other added elements were also tried here, first on a learned potential. The structure shown was missed by this coverage's own search, and found by a further search from a neighbouring coverage's lowest. The surface's own atoms could move, but none was added or lost. A structure didn't count if a molecule had come off (but for a hydride that hydrogen bonds hold), if two like added atoms had bonded, if one lay among the held atoms, or if it stood over 6 Å above the starting top. DFT calculated 24 of them and relaxed 19, with PET-MAD-S choosing the optimiser's steps. The lowest in this cell needn't be the real surface's form, nor one that it can reach.", "known_errors": "This surface's values haven't been checked against measurements. On elemental metals, r²SCAN+rVV10 overbound 14 measured adatoms by a mean 12% of their bonds (0.41 eV), and RPBE erred by 5%. Against nine measured enthalpies of reactions among main-group gases, the bare electronic energies were off by a mean 2% (0.16 eV) in r²SCAN+rVV10, 8% in RPBE, 5% in rev-vdW-DF2 and 2% in HSE06. Against four of tungsten's fluorides, which also lack spin–orbit coupling, r²SCAN+rVV10 overbound by a mean 7% (0.9 eV). Removal energies haven't been checked against measurements, and aren't etch rates. They can jump by several eV between coverages, with how well the hole heals. Of about 1,600 whose remaining atoms another calculation also reached, a fifth were over 10% lower with the rest in its lowest known form. RPBE's removal energies can be far below the others'. In one test each on Si, TiN and HfO₂, relaxing the slabs in RPBE at its own volume raised them by 1, 5 and 19% (up to 0.65 eV), which closed under a fifth of that difference. A second search, twice as hard and from another seed, ended over 0.05 eV a cell above or below the first in 3 of 78 plain overlayers, and in 33 of 76 rebuilt layers. Those 33 differed by a median 3% of the mean reaction energy (0.04 eV), and four by over 10%. On the same structures and one k-point, VASP differed from our DFT code by a mean 0.7% in both 173 reaction energies (0.01 eV) and 100 removal energies (0.03 eV). Lower structures can still have been missed. A rebuilt layer's shift of levels depends on the structure that its search ended in, which all the methods share. In 76 such layers a second search moved it by a mean 22% (0.24 eV) in r²SCAN+rVV10, and by up to 2 eV, with a change of sign. It moved 78 plain overlayers' shifts by a mean 4%, and seven of those by 0.05 to 0.5 eV.", "lowest_structure_in_r²SCAN+rVV10": "Back bonds broken in the cell: 20. Added atoms that lie beneath a neighbour, other than H on N, O or a halogen: 8. Atoms other than H, N, O, S and halogens that lie over 1.2 Å from the starting places that they best match: 4 Mg (up to 6.4 Å; 4 lifted by over 1.5 Å, and at most 4.3). Still whole: 0 of the 12 HBr.", "reaction_energies_eV (negative is downhill)": [{"reaction": "HBr(g) → HBr(surface, split or whole)", "mean_from_the_starting_surface": {"r²SCAN+rVV10": -1.37, "RPBE": -0.87, "rev-vdW-DF2": -1.18, "HSE06": -1.19}, "methods_on_its_sign": "they agree", "mean_from_8_to_12_in_the_cell": {"r²SCAN+rVV10": -1.35, "RPBE": -1.15, "rev-vdW-DF2": -1.21, "HSE06": -1.3}}], "taking_off_an_atom": {"about": "The energy to take one atom of the surface into the gas, alone or with ligands from within 5 Å. PET-MAD-S ranked up to 12 unlike atoms that have enough within that reach, mostly with only their own and the nearest others, and DFT relaxed what the easiest of those left behind. That had no further search, so each value is an upper bound on its reaction's energy in this cell. A lone atom was taken from a modified site. Bonds and moves are net changes, since a like atom can drop into the hole. Only these products were tried.", "from_this_surface": [{"leaves_as": "MgBr₂(g)", "its_unpaired_electrons_in_r²SCAN+rVV10": 0, "energy_eV": {"r²SCAN+rVV10": 3.23, "RPBE": 2.6, "rev-vdW-DF2": 2.97, "HSE06": 2.8}, "methods_on_the_sign": "they agree", "bonds_cut": {"Mg–Br": 4}, "net_bonds_gained_by_the_rest": {"Mg–Br": 2}, "its_ligands": "It had 2 of its 2 ligands already.", "atoms_tried": 5, "largest_move_of_the_rest_Å": 2.69}, {"leaves_as": "H₂O(g)", "its_unpaired_electrons_in_r²SCAN+rVV10": 0, "energy_eV": {"r²SCAN+rVV10": 2.94, "RPBE": 1.91, "rev-vdW-DF2": 2.6, "HSE06": 2.49}, "methods_on_the_sign": "they agree", "bonds_cut": {"Mg–O": 3, "O–H": 1}, "its_ligands": "It had 1 of its 2 ligands, and took 1 from other atoms.", "atoms_tried": 12, "largest_move_of_the_rest_Å": 0.48}]}, "the_modified_layer": {"about": "All in r²SCAN+rVV10, as means over each group. For the surface's own atoms, two numbers are the values before and after the modification. Bonds are judged by distance. A back bond joins two of the starting surface's atoms, other than H and terminal groups, and counts as broken once it's 25% longer or another atom has gone into it. ICOHP (more negative for a stronger covalent bond, and not a bond energy) and the bond order ICOBI come from our DFT code's own, still provisional projection, and compare only between bonds of the same elements. Bader's charges are left out where their basins are in doubt. Löwdin's depend on the projection, and show only trends. An H on an anion can lie near enough to Mg to count as bonded to it, here and in the removals, which is only a contact.", "added_atoms": [{"atoms": "6 Br, bonded to 2 Mg, with at least one of those over 0.6 Å above it", "height_over_those_Å": 0.65, "Bader_charge_e": -0.84, "Löwdin_charge_e": -0.67, "Br–Mg": {"length_Å": 2.595, "range_Å": [2.48, 2.71], "ICOHP_eV": -1.32, "ICOBI": 0.19}}, {"atoms": "4 Br, bonded to 2 Mg", "height_over_those_Å": 1.4, "Bader_charge_e": -0.85, "Löwdin_charge_e": -0.67, "Br–Mg": {"length_Å": 2.525, "ICOHP_eV": -1.46, "ICOBI": 0.22}}, {"atoms": "2 Br, bonded to 1 Mg, with at least one of those over 0.6 Å above it", "height_over_those_Å": -1.58, "Bader_charge_e": -0.78, "Löwdin_charge_e": -0.59, "Br–Mg": {"length_Å": 2.548, "ICOHP_eV": -1.36, "ICOBI": 0.2}}, {"atoms": "12 H, bonded to 1 O", "height_over_those_Å": 0.69, "Bader_charge_e": 0.58, "Löwdin_charge_e": 0.36, "H–O": {"length_Å": 0.971, "ICOHP_eV": -9.5, "ICOBI": 0.77}}], "lowest_and_highest_added_atom_over_the_starting_top_Å": [-0.07, 5.58], "mean_distance_to_the_nearest_like_added_atom_Å": {"H": 2.33, "Br": 4.05}, "the_surface's_atoms": [{"atoms": "6 Mg, bonded to 1 Br of the added atoms", "rise_Å": 0.12, "Bader_charge_e": [1.74, 1.75], "change_of_Löwdin_charge_e": -0.01, "back_bonds_an_atom": {"before": 5.0, "kept": 5.0}, "kept_back_bonds": {"to": "O", "length_Å": [2.095, 2.089], "ICOHP_eV": [-1.37, -1.31], "ICOBI": [0.161, 0.135]}}, {"atoms": "4 lifted Mg, bonded to 4 Br of the added atoms", "rise_Å": 4.19, "Bader_charge_e": [1.74, 1.7], "change_of_Löwdin_charge_e": -0.09, "back_bonds_an_atom": {"before": 5.0, "kept": 0.0, "broken": 5.0}}, {"atoms": "12 O, bonded to 1 H of the added atoms", "rise_Å": 0.04, "Bader_charge_e": [-1.74, -1.5], "change_of_Löwdin_charge_e": 0.32, "back_bonds_an_atom": {"before": 5.0, "kept": 3.7, "broken": 1.3}, "kept_back_bonds": {"to": "Mg", "length_Å": [2.104, 2.103], "ICOHP_eV": [-1.46, -1.23], "ICOBI": [0.171, 0.125]}}], "broken_back_bonds_in_the_cell": 20}, "levels_eV": {"about": "The edges are the highest filled and lowest empty levels on the mesh, from the vacuum over the top face. The whole slab's are often states of its untreated back, so the upper half's take only levels with a third or more of their weight above about the starting slab's middle, and can jump by 1 eV or more as a level crosses that share. They are a thin slab's, which may be surface states, and aren't the bulk's ionisation energy or electron affinity.", "edges": {"r²SCAN+rVV10": {"before": {"whole_slab": [-5.46, -1.36], "upper_half": [-5.46, -1.36]}, "after": {"whole_slab": [-7.59, -3.35], "upper_half": [-7.59, -2.71]}}, "HSE06": {"before": {"whole_slab": [-6.11, -1.23], "upper_half": [-6.11, -1.23]}, "after": {"whole_slab": [-8.11, -3.35], "upper_half": [-8.11, -2.58]}}}, "rise_of_the_vacuum_level_over_the_held_atoms'_potential": {"r²SCAN+rVV10": 2.12, "RPBE": 2.14, "rev-vdW-DF2": 1.97, "HSE06": 2.26}}, "other_structures": {"others_that_r²SCAN+rVV10_relaxed_to_within_0.01_to_0.2_eV_a_cell": 0, "some_with_other_sites_or_bonds (which needn't be the next lowest)": [{"r²SCAN+rVV10_energy_above_this_one_eV_a_cell": 0.49, "added_atoms": "12 H bonded to 1 O; 8 Br bonded to 2 Mg, with at least one of those over 0.6 Å above it; 4 Br bonded to 2 Mg. Broken bonds of the surface's own: 20."}, {"r²SCAN+rVV10_energy_above_this_one_eV_a_cell": 5.32, "added_atoms": "7 H bonded to 1 O; 6 Br bonded to 1 Mg; 4 Br bonded to 1 H and 1 Mg; 4 H bonded to 1 Br; 2 Br bonded to 1 H and 2 Mg; 1 H bonded to 2 Br. Broken bonds of the surface's own: 0."}]}, "structure": {"about": "Relaxed in r²SCAN+rVV10, in Cartesian Å, and without its 32 deepest atoms.", "cell": [[11.866, 0.0, 0.0], [0.0, 11.866, 0.0], [0.0, 0.0, 24.0]], "added": ["Br 2.98 0.02 11.82", "Br 11.82 8.86 11.82", "Br 5.91 2.98 11.77", "Br 8.86 5.93 11.77", "Br 5.90 5.94 9.04", "Br 2.96 8.88 9.03", "Br 6.00 11.85 9.02", "Br 11.85 5.83 9.01", "Br 0.10 11.74 9.00", "Br 8.89 2.95 8.97", "Br 3.09 2.84 8.80", "Br 9.01 8.76 8.80", "H 1.40 10.45 7.33", "H 7.52 1.34 7.28", "H 10.60 4.21 7.19", "H 7.78 7.85 7.02", "H 3.99 4.07 7.01", "H 10.02 10.20 7.00", "H 9.99 7.82 6.99", "H 4.01 1.85 6.99", "H 1.62 1.86 6.98", "H 7.93 10.24 6.87", "H 1.58 3.91 6.85", "H 9.47 0.70 6.17"], "others": ["Mg 1.54 10.31 10.47", "Mg 4.50 1.44 10.39", "Mg 10.41 7.34 10.38", "Mg 7.40 4.44 10.34", "Mg 5.91 5.93 6.38", "O 1.53 10.31 6.37", "O 7.28 1.56 6.36", "Mg 5.88 11.78 6.33", "O 10.29 4.53 6.33", "Mg 0.06 5.96 6.32", "Mg 11.72 0.15 6.32", "Mg 3.02 8.83 6.31", "O 7.35 7.36 6.28", "O 4.48 4.49 6.28", "Mg 8.87 2.98 6.27", "O 10.63 10.32 6.27", "O 1.52 1.22 6.26", "O 10.41 7.33 6.25", "O 4.50 1.43 6.25", "O 7.19 10.30 6.25", "O 1.54 4.65 6.25", "O 10.15 1.39 6.20", "O 4.45 7.39 6.19", "Mg 5.80 8.88 6.19", "Mg 2.97 6.05 6.19", "O 7.38 4.46 6.18", "Mg 8.80 5.89 6.18", "Mg 5.94 3.05 6.17", "O 4.41 10.36 6.17", "O 1.49 7.44 6.17", "Mg 3.03 11.78 6.15", "Mg 0.06 8.81 6.14", "O 11.86 11.85 4.21", "O 5.91 0.02 4.19", "O 11.83 5.93 4.19", "Mg 1.45 1.56 4.18", "Mg 10.29 10.38 4.18", "Mg 1.47 4.36 4.17", "Mg 7.48 10.37 4.17", "O 8.87 2.97 4.17", "O 5.92 5.92 4.17", "O 8.90 5.93 4.16", "O 5.91 2.95 4.16", "O 2.94 11.85 4.14", "O 11.86 8.90 4.14", "O 5.92 8.88 4.13", "O 2.96 5.92 4.13", "O 2.93 8.91 4.13", "Mg 10.43 4.39 4.12", "Mg 10.37 1.48 4.12", "Mg 7.39 4.45 4.11", "Mg 4.45 7.40 4.11", "Mg 7.44 1.41 4.10", "Mg 7.43 7.47 4.10", "Mg 4.39 1.52 4.10", "Mg 4.44 10.37 4.10", "Mg 10.32 7.45 4.10", "Mg 4.37 4.41 4.10", "Mg 1.47 7.40 4.10", "O 8.88 11.86 4.06", "O 11.84 2.95 4.06", "Mg 1.45 10.39 4.05", "O 8.89 8.88 4.05", "O 2.95 2.95 4.04"]}, "beyond_DFT": {"method": "The RPA is exact exchange and the random-phase approximation's correlation on PBEsol's orbitals, in our DFT code, as single points without spin on the r²SCAN+rVV10 structures, and rSE adds renormalised single excitations. The slabs have one shifted k-point, or 2×2 where that needed a large correction, and 10 Å or more of vacuum, and the response a cutoff of 200 eV, with our DFT code's own corrections for the mesh and that cutoff. A 2×2 mesh moved three such energies by at most 2%, and six with large corrections by 1 to 22% (about 0.02 eV at most). 400 eV moved three on Si(100) by about 1%. These values haven't been checked against measurements.", "k_mesh": "1×1", "reaction": "HBr(g) → HBr(surface, split or whole)", "mean_from_the_starting_surface_eV": {"RPA": -1.2, "RPA+rSE": -1.19}}, "run_times": ["r²SCAN+rVV10 relaxation of the starting surface in our DFT code, with other functionals' single points (96 atoms): 592 s on 16 vCPUs (AMD EPYC).", "r²SCAN+rVV10 relaxations of a gas in our DFT code, with other functionals' single points, 3 runs (2 to 3 atoms): 320 to 800 s each on 8 vCPUs (AMD EPYC).", "relaxations with the treatment undone, on the learned potential PET-MAD-S (1.6): 23 s on 16 vCPUs (Intel Xeon).", "HSE06 single points in our DFT code, from r²SCAN+rVV10's states (96 atoms): 1,001 s on 32 vCPUs (AMD EPYC 9755).", "basin hopping on the learned potentials PET-MAD-XS and PET-MAD-S (1.6), 3 runs (120 atoms): 3,150 to 3,938 s each on 16 vCPUs (AMD EPYC).", "random changes to structures, with no calculation: 7 s on 4 vCPUs (Intel Xeon).", "relaxations with a learned potential, and not DFT, 6 runs (120 atoms): 2 to 38 s each on one shared H100.", "r²SCAN+rVV10 relaxations of a coverage's candidates in our DFT code, with other functionals' single points, 2 runs (120 atoms): 628 to 7,267 s each on 16 vCPUs (AMD EPYC, Intel Xeon).", "r²SCAN+rVV10 relaxations of the surfaces that products leave behind, in our DFT code, with other functionals' single points (117 atoms): 2,228 s on 16 vCPUs (AMD EPYC 9755).", "HSE06 single points in our DFT code, from r²SCAN+rVV10's states (120 atoms): 91 s on one H100.", "the RPA on PBEsol's orbitals, in our DFT code, 2 runs (96 to 120 atoms): 51 to 54 s each on one H100.", "the RPA on PBEsol's orbitals, in our DFT code (2 atoms): 13 s on one H200."]}